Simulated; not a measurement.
{"formula": "RuGa2", "space_group": "Fddd", "property": "a structure, formation energy and energy above competing phases from up to four learned potentials", "method": {"name": "a look by learned potentials, starting from the crystal as relaxed in r²SCAN", "program": "UPET 0.3.1; MACE 0.3.16; ASE 3.30", "run_in": "the learned potential PET-MAD", "as_run": ["Learned potentials relaxed the crystal again, with its symmetry kept, so the structure and all values here come from their relaxations and not from DFT's. They give no moments and no gap. This is PET-MAD's structure."], "in_general": "Up to four learned potentials, and not DFT, relax the crystal, its elements and its likeliest competing phases: PET-MAD 1.6 and PET-OMATPES, which learned r²SCAN, and PET-OMat and MACE-MPA-0, which learned PBE. The first that suits it gives the values. None has dispersion or tells magnetic orders apart. For nine in ten dense, nonmagnetic crystals, volume was within 1% of r²SCAN's, and energy above competing phases within 25 meV per atom. ASE relaxes each structure, and our own scripts compare their energies. A gas is taken as a solid, with a fixed correction to r²SCAN's gas in the potentials that learned that functional."}, "notes": ["potential | learned from | space group | volume (Å³ per atom) | formation energy (eV per atom) | height above the lowest mixture (meV per atom)", "Fixed settings of the potentials' relaxations of a crystal and its competing phases, unless a run says otherwise: BFGS moves the atoms and the cell together, in steps of up to 0.15 Å, until the forces are under 0.003 eV/Å or ten energies in a row lie within 0.04 meV per atom. It stops after 300 steps, or fewer in a cell of over 20 atoms, and has then settled only if its energy moved by under 2 meV per atom in the last fifth of those steps."], "values": {"volume_in_a_learned_potential_at_its_own_relaxed_structure_in_Å³_per_atom": 13.95, "formation_energy_in_a_learned_potential_at_its_own_relaxed_structures_in_eV_per_atom": -0.446, "energy_above_competing_phases_in_a_learned_potential_at_its_own_relaxed_structures_in_meV_per_atom": -68}, "structure": {"origin_choice": 2, "cell": {"a": 4.726, "b": 8.186, "c": 8.682}, "sites": [["Ru", "8a", 0.125, 0.125, 0.125], ["Ga", "16f", 0.125, 0.4556, 0.125]], "relaxed_in": "r²SCAN", "starting_structure": "a calculated one from the Materials Project"}, "notes_on_the_results": {"notes": ["Learned potentials relaxed the crystal again, with its symmetry kept, so the structure and all values here come from their relaxations and not from DFT's. They give no moments and no gap. This is PET-MAD's structure.", "Relaxed RuGa₂: space group Fddd, 6 atoms in the primitive cell, 13.95 Å³ per atom, 9.55 g/cm³", "{\"group\": \"Fddd\", \"origin\": 2, \"cell\": {\"a\": 4.742, \"b\": 8.152, \"c\": 8.659}, \"sites\": [[\"Ru\", \"8a\", 0.125, 0.125, 0.125], [\"Ga\", \"16f\", 0.125, 0.4554, 0.125]]}", "Neighbours: Ru has 10 Ga (4 at 2.55, 2 at 2.69 and 4 at 2.74 Å) and 4 Ru at 3.20 Å. Ga has 5 Ru (2 at 2.55, 1 at 2.69 and 2 at 2.74 Å) and 5 Ga (2 at 2.57, 2 at 2.71 and 1 at 2.77 Å).", "PET-MAD | r²SCAN | Fddd | 13.95 | −0.446 | −68", "PET-OMATPES | r²SCAN | Fddd | 14.02 | −0.436 | −58", "PET-OMat | PBE | Fddd | 14.49 | −0.349 | −27", "MACE-MPA-0 | PBE | Fddd | 14.42 | −0.382 | −33", "Each potential's energies are on its own scale. It relaxed the elements too, and the listed phases that were likeliest to compete: 3 compounds of other formulas. In PET-MAD the energy above these competing phases is −68 meV per atom, which is the height above the mixture.", "In PET-MAD, the lowest mixture is 56% Ru₂Ga₃ (structure by analogy, space group I4/mmm) and 44% RuGa₃ (from the Materials Project, space group P4_2/mnm), by atoms. In PET-OMATPES, PET-OMat and MACE-MPA-0, it is 67% RuGa₃ (from the Materials Project, space group P4_2/mnm) and 33% RuGa (from the Materials Project, space group Pm-3m), by atoms.", "Relaxing the crystal took 4 steps in PET-MAD, 8 steps in PET-OMATPES (from PET-MAD's result), 10 steps in PET-OMat and 9 steps in MACE-MPA-0."]}, "run_times": {"this_calculation": ["The learned potentials MACE-MPA-0, PET-MAD, PET-OMat and PET-OMATPES, relaxation in each, 8 runs: from 12 s (6 atoms) to 28 s (2 atoms) on 4 vCPUs, summing to 2.8 min."]}}